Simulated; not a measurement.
{"material": "Mo(110) on TaB(111) (CrB structure)", "family": "metal films on borides", "design": {"metal": "Mo(110)", "substrate": "TaB(111)"}, "interface": "Mo(110) on TaB(111) (CrB structure)", "metal_structure": "bcc", "model": "A clean film on a clean face, at 0 K. It is strained to a common cell with at least six of its atoms to a layer, and never to a smaller one or a multiple of that, even where the two lattices match, so it usually meets the face at many different sites. The work of adhesion is the work to part them, or twice the metal's surface energy if that is less. The contact angle follows from it by the Young–Dupré equation.", "method": "r²SCAN+rVV10 with PAW at 450 eV, in the DFT code. The learned potential PET-MAD searched for the face's reconstruction and the film's placing, and DFT relaxed the lowest that it found, with the ceramic's lower half held and the film's outer layers rigid. There is no dipole correction. Each material's crystal and surface energy, and an insulator's band edges, were calculated once beforehand, and aren't among this design's timed runs.", "check_against_measurements": {"summary": "The work of adhesion was compared with published wetting, mostly read at second hand (Samsonov 1973, Passerone 2006 and 2007, and others). Nearly all is of liquid drops, whose works were divided by 0.78, the median ratio of the liquids' measured tensions to the calculated surface energies. On 18 pairs, changes were 1.21 J/m² off, against 1.36 for predicting none. All 18 were calculated to wet fully, though 13 were measured at over 90°, perhaps on oxidised faces. Each value is then twice the metal's surface energy, whatever the substrate. With one disputed pair, Cu on TiB₂, the method is no better than predicting no change. The height is unchecked. Those pairs are all on TiB₂, ZrB₂ and HfB₂, so the other borides are unchecked, as are films of Sb, Bi and compounds.", "properties": {"work of adhesion": {"bar": "missed, with an error in a change of 1.21 J/m² where at most 0.45 was allowed, and 55% of signs right where 80% were needed", "least_change_taken_as_resolved": "1.3 J/m²"}}}, "work_of_adhesion_J_per_m2": 5.15, "work_to_part_J_per_m2": 5.15, "work_to_part_before_sides_relax_J_per_m2": 5.8, "work_to_part_by_PET_MAD_J_per_m2": 4.58, "given_back_as_sides_relax_J_per_m2": {"film": 0.38, "ceramic": 0.28}, "contact_angle_degrees": 58, "metal_surface_energy_J_per_m2": 3.37, "ceramic_surface_energy_mean_of_both_faces_J_per_m2": 3.65, "first_layer_above_highest_ceramic_atom_angstrom": 1.88, "first_layer_to_nearest_ceramic_atom": {"Mo–B": {"least_angstrom": 2.24, "mean_angstrom": 2.55, "film_atoms": 6, "film_atoms_near_the_least": 5, "near_means_within_angstrom": 0.35}, "Mo–Ta": {"least_angstrom": 2.57, "mean_angstrom": 2.73, "film_atoms": 6, "film_atoms_near_the_least": 6, "near_means_within_angstrom": 0.35}}, "in_the_top_angstrom_of_a_cell_of_the_bare_face": "2 B and 2 Ta", "area_angstrom2": 40.7, "film_principal_strains": [0.0299, -0.0576], "angle_as_laid_between_film_shortest_in_plane_bond_and_face_shortest_repeat_degrees": 16.8, "k_mesh": [5, 4, 1], "crystals": ["TaB is indexed in Cmcm, with a = 3.272 Å, b = 8.666 Å, c = 3.150 Å, as DFT relaxed it. It started from the Crystallography Open Database's entry 2310099, which PET-MAD relaxed first."], "structure_relaxed_by_PET_MAD": {"cell_angstrom": [[-3.476, 4.393, 0.0], [-5.788, -4.393, 0.0], [0.0, 0.0, 27.083]], "elements": ["B", "B", "Ta", "Ta", "Ta", "Ta", "B", "B", "B", "B", "Ta", "Ta", "Ta", "Ta", "B", "B", "B", "B", "Ta", "Ta", "Ta", "Ta", "B", "B", "B", "B", "Ta", "Ta", "Ta", "Ta", "B", "B", "Mo", "Mo", "Mo", "Mo", "Mo", "Mo", "Mo", "Mo", "Mo", "Mo", "Mo", "Mo", "Mo", "Mo", "Mo", "Mo", "Mo", "Mo", "Mo", "Mo", "Mo", "Mo", "Mo", "Mo"], "positions_angstrom": [[-3.413, 3.931, 5.5], [-4.569, -0.462, 5.5], [-5.772, -2.515, 5.654], [-4.616, 1.878, 5.654], [-2.282, 0.153, 6.122], [-6.914, 0.153, 6.122], [-2.376, 2.531, 6.036], [-3.531, -1.862, 6.036], [-3.39, 1.636, 7.627], [-4.546, -2.756, 7.627], [-3.495, 4.016, 7.821], [-4.65, -0.377, 7.821], [-6.927, -2.131, 8.265], [-5.771, 2.262, 8.265], [-2.41, 0.248, 8.452], [-7.042, 0.248, 8.452], [-8.014, -0.627, 9.855], [-3.381, -0.638, 9.84], [-3.491, 1.741, 10.007], [-4.647, -2.652, 10.028], [-1.141, 0.006, 10.447], [-5.777, -0.006, 10.491], [-7.061, -1.996, 10.666], [-5.88, 2.352, 10.625], [-2.238, 1.506, 12.038], [-6.823, 1.477, 12.057], [-8.169, -0.5, 12.327], [-3.434, -0.582, 12.239], [-5.808, -2.247, 12.635], [-4.584, 2.05, 12.534], [-1.256, 0.143, 12.739], [-5.861, 0.124, 12.93], [-0.887, -0.595, 14.824], [-2.559, 1.552, 14.483], [-4.194, -0.532, 14.812], [-5.302, -2.857, 15.09], [-2.376, -2.723, 14.852], [-7.063, -0.635, 14.894], [0.604, -0.655, 17.128], [-1.167, 1.586, 17.105], [-2.508, -0.558, 17.065], [-3.823, -2.785, 17.146], [-4.223, 1.619, 17.029], [-5.581, -0.567, 17.127], [-0.949, -0.596, 19.36], [-2.687, 1.601, 19.36], [-4.037, -0.596, 19.36], [-5.387, -2.792, 19.36], [-2.299, -2.792, 19.36], [-7.125, -0.596, 19.36], [0.595, -0.596, 21.583], [-1.143, 1.601, 21.583], [-2.493, -0.596, 21.583], [-3.843, -2.792, 21.583], [-4.231, 1.601, 21.583], [-5.581, -0.596, 21.583]]}, "structure_relaxed_by_DFT": {"cell_angstrom": [[-3.476, 4.393, 0.0], [-5.788, -4.393, 0.0], [0.0, 0.0, 27.083]], "elements": ["B", "B", "Ta", "Ta", "Ta", "Ta", "B", "B", "B", "B", "Ta", "Ta", "Ta", "Ta", "B", "B", "B", "B", "Ta", "Ta", "Ta", "Ta", "B", "B", "B", "B", "Ta", "Ta", "Ta", "Ta", "B", "B", "Mo", "Mo", "Mo", "Mo", "Mo", "Mo", "Mo", "Mo", "Mo", "Mo", "Mo", "Mo", "Mo", "Mo", "Mo", "Mo", "Mo", "Mo", "Mo", "Mo", "Mo", "Mo", "Mo", "Mo"], "positions_angstrom": [[-3.413, 3.931, 5.5], [-4.569, -0.462, 5.5], [-5.772, -2.515, 5.654], [-4.616, 1.878, 5.654], [-2.282, 0.153, 6.122], [-6.914, 0.153, 6.122], [-2.376, 2.531, 6.036], [-3.531, -1.862, 6.036], [-3.39, 1.636, 7.627], [-4.546, -2.756, 7.627], [-3.495, 4.016, 7.821], [-4.65, -0.377, 7.821], [-6.927, -2.131, 8.265], [-5.771, 2.262, 8.265], [-2.41, 0.248, 8.452], [-7.042, 0.248, 8.452], [-8.027, -0.623, 9.85], [-3.384, -0.635, 9.834], [-3.505, 1.743, 10.011], [-4.66, -2.644, 10.024], [-1.143, 0.011, 10.449], [-5.786, 0.008, 10.489], [-7.073, -1.981, 10.656], [-5.892, 2.37, 10.619], [-2.238, 1.51, 12.05], [-6.841, 1.486, 12.074], [-8.181, -0.498, 12.308], [-3.447, -0.569, 12.23], [-5.802, -2.231, 12.596], [-4.591, 2.072, 12.538], [-1.258, 0.147, 12.756], [-5.861, 0.119, 12.931], [-0.954, -0.643, 14.827], [-2.591, 1.545, 14.494], [-4.243, -0.537, 14.794], [-5.381, -2.876, 15.043], [-2.482, -2.701, 14.803], [-7.124, -0.642, 14.882], [0.564, -0.653, 17.113], [-1.212, 1.588, 17.086], [-2.549, -0.572, 17.051], [-3.875, -2.792, 17.12], [-4.272, 1.592, 17.024], [-5.625, -0.593, 17.098], [-0.992, -0.601, 19.331], [-2.73, 1.595, 19.331], [-4.079, -0.601, 19.331], [-5.429, -2.797, 19.331], [-2.342, -2.797, 19.331], [-7.167, -0.601, 19.331], [0.552, -0.601, 21.554], [-1.186, 1.595, 21.554], [-2.536, -0.601, 21.554], [-3.885, -2.797, 21.554], [-4.274, 1.595, 21.554], [-5.623, -0.601, 21.554]]}, "run_times": ["search of a film's placings with PET-MAD (56 atoms): 44 s on 16 vCPUs (AMD EPYC).", "r²SCAN+rVV10 relaxation of a slab, 5 runs (24 to 56 atoms): 16 to 137 s each on 16 vCPUs (AMD EPYC)."]}